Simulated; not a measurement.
{"formula": "Bi2O3", "space_group": "P2_1/c", "property": "the band gap as a Kohn–Sham gap plus an explicit derivative discontinuity", "method": {"name": "the GLLB-SC potential, starting from the crystal as relaxed in r²SCAN", "program": "GPAW 26.7.0", "run_in": "GLLB-SC", "in_general": "Kuisma and colleagues' potential (2010) models exact exchange, and jumps when an electron is added. It runs self-consistently on the ground state's structure, in any antiferromagnetic order, without spin–orbit coupling. Against measured gaps (Tran and Blaha's list, 2017), at measured cells, ours err by 0.35 eV without bias for 29 common s–p semiconductors. They average 0.8 eV too high for 19 wide-gap insulators, and 0.9 too low for four copper(I) compounds. GPAW gives the levels and the discontinuity, and our own scripts find the band edges. Any check in JDFTx uses pseudopotentials from an atomic solver of our own, since it can't read GPAW's files."}, "structure": {"cell": {"a": 5.87, "b": 8.222, "c": 7.514, "beta": 112.94}, "sites": [["Bi", "4e", 0.0239, 0.1821, 0.3623], ["Bi", "4e", 0.4589, 0.5419, 0.723], ["O", "4e", 0.232, 0.5288, 0.9911], ["O", "4e", 0.2652, 0.5478, 0.3731], ["O", "4e", 0.277, 0.1963, 0.2084]], "relaxed_in": "r²SCAN", "starting_structure": "a measured one from the Crystallography Open Database"}, "values": {"band_gap_in_GLLB-SC_in_eV": 4.12, "excess_of_the_least_direct_gap_over_the_band_gap_in_GLLB-SC_in_eV": 0.21}, "notes_on_the_results": {"notes": ["Band gap in GLLB-SC, by GPAW, on the structure that r²SCAN gave: 4.12 eV, indirect, from a point near k = (0.13, 0, −0.51) to Γ. The least direct gap is 4.33 eV, at a point near k = (0.32, 0, 0.19). Here k is in the reciprocal axes of the conventional cell.", "The Kohn–Sham levels lie 3.00 eV apart, and the derivative discontinuity raises the empty ones by 1.13 eV.", "Band gap in r²SCAN itself, by our DFT code in the ground state: 2.76 eV, indirect, from a point near k = (0.14, 0, −0.52) to Γ."]}, "run_times": {"this_calculation": ["GPAW, GLLB-SC ground state and band-edge search (20 atoms, 36 k-points): 14 min on 16 vCPUs (AMD EPYC)."]}}